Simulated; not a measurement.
{"formula": "K4GeO4", "space_group": "P2_1/c", "property": "spin–orbit splittings at the band edges", "method": {"name": "r²SCAN with spin–orbit coupling", "program": "dft", "known_error": "In our tests on 11 semiconductors with no atom heavier than tellurium, r²SCAN's split-off energies were typically 5% under the measured ones (in Carrier and Wei, arXiv:cond-mat/0403409), while its gaps are usually too narrow, and its spin splittings have had only one test against measurement (Sakano et al., arXiv:1205.3005)."}, "notes": ["The bands, and so the gap, were made self-consistent with spin–orbit coupling, with no atom moved.", "The crystal has an inversion, which with time reversal keeps every level twofold, so no band's spins are split.", "Coordinates of k are in the reciprocal axes of the conventional cell.", "The remaining notes are on the crystal's structure and ground state.", "The gap in r²SCAN is typically 20 to 30% too narrow, by our tests."], "structure": {"cell": {"a": 10.436, "b": 6.548, "c": 10.475, "beta": 111.76}, "sites": [["K", "4e", 0.0599, 0.0903, 0.197], ["K", "4e", 0.1627, 0.6057, 0.0831], ["K", "4e", 0.3672, 0.6708, 0.8884], ["K", "4e", 0.4298, 0.1999, 0.7977], ["Ge", "4e", 0.2415, 0.1341, 0.9903], ["O", "4e", 0.0784, 0.2602, 0.4673], ["O", "4e", 0.2227, 0.4981, 0.3369], ["O", "4e", 0.3039, 0.5315, 0.6357], ["O", "4e", 0.362, 0.1619, 0.5186]], "relaxed_in": "r²SCAN", "starting_structure": "a measured one from the Crystallography Open Database"}, "values": {"r²SCAN_gap_without_the_coupling_eV": 3.51, "r²SCAN_gap_with_the_coupling_eV": 3.51, "valence_top_at": "near k = (0.5, 0.42, 0)", "conduction_bottom_at": "Γ", "valence_spin_splitting_meV": 0, "valence_spin_splitting_coefficient_α_eV_Å": 0, "conduction_spin_splitting_meV": 0, "conduction_spin_splitting_coefficient_α_eV_Å": 0}, "ground_state": {"method": "r²SCAN", "program": "dft", "energy_above_hull_meV_per_atom": 0, "magnetic_order": "none"}, "notes_on_the_results": {"notes": ["Without the coupling, neither edge is a threefold level that lies clear of the other bands, so no split-off energy is given."]}, "run_times": {"this_property": ["r²SCAN+SOC single point with band energies (36 atoms, 18 k-points, with a search for the band edges over many further k-points): 40 s on 16 vCPUs (Intel Xeon)."]}}